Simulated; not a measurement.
{"formula": "Hf7Co3", "space_group": "P6_3mc", "property": "Bader charges", "method": {"name": "r²SCAN, with Bader's analysis of the density", "program": "our DFT code", "known_error": "In our tests on over 100 crystals, our DFT code's and VASP's mean charges of an element differed by 0.01 e in the median, and by about 0.3 e at most, in perchlorates, where our DFT code's match a calculation with all the electrons."}, "notes": ["Sites are numbered by element in the order of the structure's list, and are given only where an element's atoms differ by 0.05 e or more.", "A Bader charge is not an oxidation state: in a salt it's usually smaller, and in an alloy it also counts how the atoms share the space.", "Our own script averages the atoms' charges, and gives any maximum of the density on a bond between two like atoms of a non-metal or metalloid to those atoms.", "Electrons between the atoms, as in an electride, count as an atom's unless the density has a maximum there.", "The values leave out spin–orbit coupling.", "The remaining notes are on the crystal's structure and ground state.", "r²SCAN puts the magnetic metals Cr, Fe and Co too low in energy beside many of their compounds, so one that has been made can seem unstable, most of all where that element is among its competing phases."], "structure": {"cell": {"a": 8.759, "c": 5.576}, "sites": [["Hf", "2b", "1/3", "2/3", 0], ["Hf", "6c", 0.131, 0.869, 0.192], ["Hf", "6c", 0.4623, 0.5377, 0.498], ["Co", "6c", 0.19, 0.81, 0.7509]], "relaxed_in": "r²SCAN", "starting_structure": "a calculated one from the Alexandria database"}, "values": {"mean_charges_e": {"Hf": 0.93, "Co": -2.17}, "charges_of_unlike_sites_e": {"Hf1": 0.83, "Hf2": 1.08, "Hf3": 0.81}, "mean_basin_volumes_Å3": {"Hf": 17.5, "Co": 20.9}}, "ground_state": {"method": "r²SCAN", "program": "our DFT code", "energy_above_hull_meV_per_atom": 69, "magnetic_order": "none"}, "run_times": {"this_property": ["Our DFT code, r²SCAN single point with Bader charges (20 atoms, 324 k-points): 93 s on 16 vCPUs (Intel Xeon)."]}}